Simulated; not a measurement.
{"property": "binding energies and charge levels of a defect pair", "host": "SiGe, ordered as zinc blende (the real alloy is random)", "formula": "SiGe", "space_group": "F-43m", "defect": "As on a site of Si next to B on a site of Ge", "symbol": "As_Si–B_Ge", "method": "The defects' values and the gaps are calculated by DFT, and not measured. The main ones are the hybrid HSE06's, with r²SCAN's beside them where those were obtained. The program is the DFT code, a plane-wave PAW code, at 420 eV, with one mean-value k-point in each supercell. In every functional the cell is held at r²SCAN's lattice, and the host's sites and the distances between them are r²SCAN's. At each charge r²SCAN relaxed many starts in the small cell (sites, bonds made or broken, spins and random moves), and the best of those in the main cell. HSE06 then relaxed the best few at the charges that might be stable, with further starts where a carrier might settle on one atom. In the main cell the lowest states' energies add r²SCAN's change from that k-point to a 2×2×2 mesh. Charged cells have Kumagai and Oba's correction (Phys. Rev. B 89, 195205), by our own code, with the static permittivity. Band edges are the perfect crystal's in the same functional, a hybrid's from a coarse mesh plus r²SCAN's change to a fine one, and they aren't shifted to the measured gap. As a check of the size, r²SCAN's lowest structures were relaxed again in the large cell. There is no spin–orbit coupling, dispersion term or vibrational energy. Each run's spin is collinear and fixed. Open shells with no net spin were tried only on dangling bonds in a covalent crystal, or where some moments had turned over by themselves. Holes on separate anions were mostly tried only with parallel spins, so their net spin is undecided.", "known_error": "Against 60 measured levels of pairs, most of them in Si and none a deep one in an oxide, this method's HSE06 missed by 0.09 eV on average and by at most 0.42, so close levels or spins may be in the wrong order, and 14 of the 60 came out metastable or at or beyond a band's edge. Against 18 measured binding energies HSE06 missed by 0.21 eV on average and by at most 0.74, nearly always binding too strongly. Other functionals' values weren't checked against measurements. Levels in wide-gap oxides and nitrides are probably less sure, since they move with the share of exact exchange. The large cell moved about 95% of r²SCAN's levels and bindings by 0.09 eV or less, though it tends to move a layered host's further. Searching 61 defects again, with three times the random moves, found a lower state in HSE06 for 5 of them, by 0.2 to 0.5 eV, and at 7 of 183 stable charges.", "definitions": "The two parts are nearest neighbours of their kinds of site, and an interstitial lies beside its partner or on an atom beside it. A binding energy is the separate parts' energy less the pair's, so it's positive where they attract. At a fixed charge the parts share it in the cheapest way that their counted states allow, which may leave a hole (h⁺) or an electron (e⁻) to the crystal. At a given Fermi level each has its own stable charge, and electrons come and go at that level. A neutral defect is the lowest of its neutral state and its charged ones with their carriers given to the crystal, at the band's edge or self-trapped. Each charge has the lowest sites, shape and spin that were found for it, so a level may join states on unlike sites. Levels are thermodynamic. Stable charges, structures and unlabelled values are HSE06's. A level at or just beyond an edge is of a localised state, and may lie inside the real gap, above all where HSE06's is too narrow. Another functional's values are for the same charges, from its own valence band, and may lie outside its own gap. They're left out where no such state was obtained in it, or its lowest isn't counted. A state isn't counted if a carrier has over 30% of its weight spread on the far half of the atoms, so shallow, hydrogen-like levels are missing, and such a donor or acceptor shows as charged across the gap. Nor is one in which the host breaks down at an extreme charge, by joining its anions with more holes than the parts bring or by further atoms leaving their sites, though most that have a milder charge's shape do count, as do most pairs with v_O at +2. Such states weren't searched in full. A state's energy is its cell's less the perfect cell's, with its electrons exchanged at the valence band's top and no reservoir for its atoms. Its nearest atoms are in Å from its middle. An atom's moment is the spin in its share of the cell, which can be a neighbour's dangling bond's. A small v is a vacancy.", "notes_with_values_in_HSE06_unless_they_name_another_method": [], "band_gap_eV": {"HSE06": 1.1, "r2SCAN": 0.77}, "binding_energies": {"at_fixed_charge": [{"reaction": "As_Si(+1) + B_Ge(-1) → As_Si–B_Ge(0)", "binding_eV": {"HSE06": 0.27, "r2SCAN": 0.27, "r2SCAN_in_the_large_cell": 0.26}}], "by_fermi_level_in_HSE06": [{"fermi_level": "the valence band's top", "reaction": "As_Si(+1) + B_Ge(-1) → As_Si–B_Ge(0)", "binding_eV": {"HSE06": 0.27}}, {"fermi_level": "mid-gap", "reaction": "As_Si(+1) + B_Ge(-1) → As_Si–B_Ge(0)", "binding_eV": {"HSE06": 0.27}}, {"fermi_level": "the conduction band's bottom", "reaction": "As_Si(+1) + B_Ge(-1) → As_Si–B_Ge(0)", "binding_eV": {"HSE06": 0.27}}], "between_neutral_defects_in_HSE06": {"binding_eV": {"HSE06": 1.37}, "with_their_carriers_in_the_crystal": ["As_Si(+1)", "B_Ge(-1)"]}, "further_apart_in_r2SCAN": {"charge": 0, "about": "Some pairings beyond nearest neighbours, on the nearest pair's kinds of site, each relaxed once at its spin, with no search. A negative energy means that it's bound more strongly.", "pairings": [{"sites_apart_Å": 4.6, "energy_above_the_nearest_pair_eV": {"r2SCAN": 0.0}}]}}, "stable_charges_in_HSE06": [0], "charge_transition_levels": [], "parts_alone": {"As_Si": {"stable_charges_in_HSE06": [1], "charge_transition_levels": []}, "B_Ge": {"stable_charges_in_HSE06": [-1], "charge_transition_levels": []}}, "states": [{"method": "HSE06, with r²SCAN's change to the finer mesh in its energy", "charge": 0, "stable_for_fermi_levels_eV": [0.0, 1.1], "net_spin_μB": 0, "structure": "One As lies on a 4-fold site of Si, with 1 B at 2.18 Å and 3 Ge at 2.51 Å. One B lies on a 4-fold site of Ge, with 3 Si at 2.09 Å and 1 As at 2.18 Å. Those two atoms are 2.18 Å apart.", "energy_eV": {"HSE06": -80.642}, "of_which_Kumagai_Oba_correction_eV": 0, "nearest_atoms": ["As -0.63 0.63 -0.63", "B 0.63 -0.63 0.63", "Si -0.61 -1.82 1.82", "Si 1.82 -1.82 -0.61", "Si 1.82 0.61 1.82", "Ge -2.16 -0.63 -2.16", "Ge -2.16 2.16 0.63", "Ge 0.63 2.16 -2.16"]}], "search": {"charges_tried": [-2, -1, 0, 1, 2], "r2SCAN_relaxations_in_the_small_cell": 211, "r2SCAN_relaxations_in_the_main_cell": 6, "HSE06_relaxations": 2}, "host_crystal": {"lattice": "relaxed in r²SCAN", "primitive_cell_Å": ["2.7725 -2.7725 0.0000", "-2.7725 0.0000 -2.7724", "2.7725 2.7725 0.0000"], "atoms_Å": ["Ge 2.7725 2.7725 0.0000", "Si 1.3863 -1.3863 -1.3862"], "static_permittivity_in_r2SCAN_xx_yy_zz": [13.0, 13.0, 13.0], "supercells": {"small": {"atoms": 64, "nearest_image_Å": 11.1}, "main": {"atoms": 216, "nearest_image_Å": 16.6, "matrix": [[3, 6, 3], [3, 0, 3], [3, 0, -3]], "k_point": [0.23, -0.23, -0.25]}, "large": {"atoms": 512, "nearest_image_Å": 22.2}}}, "run_times": ["search of many r²SCAN relaxations, four at a time, in the small cell, 9 runs (64 atoms): 462 to 1,264 s each on 16 vCPUs (AMD EPYC).", "r²SCAN relaxation, in the main cell, 8 runs: 5 to 8 s each on one H100.", "HSE06 band edges, in the primitive cell (2 atoms): 12 s on 32 vCPUs (AMD EPYC).", "r²SCAN band edges, in the primitive cell, 2 runs (2 atoms): 7 to 19 s each on 32 vCPUs (AMD EPYC).", "HSE06 relaxation, in the main cell, 3 runs: 10 to 27 s each on one H100.", "r²SCAN single point, in the main cell on 2×2×2 k-points, 6 runs: 7 to 13 s each on one H100.", "r²SCAN single point, in the main cell, 2 runs: 4 to 6 s each on one H100.", "r²SCAN relaxation, in the large cell, 3 runs: 13 to 30 s each on one H100."]}